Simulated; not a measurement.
{"formula": "Li3Co3(PO4)4", "space_group": "P1", "property": "refractive index and optical absorption", "method": {"name": "r²SCAN+U by independent particles, moved to HSE06's gap, without excitons, local fields, phonons or spin–orbit coupling", "program": "dft", "known_error": "We have no test on magnets, and in our tests on 54 other crystals with direct gaps over 1.2 eV, it missed the refractive index measured below the gap by 3% on average."}, "notes": ["The onsets share the error of HSE06's gap. In our tests on 44 magnetic insulators of 3d metals, HSE06 missed the measured gap, mostly an edge of absorption, by 0.7 eV on average, and was usually too wide.", "Coordinates of k are in the reciprocal axes of the conventional cell.", "The remaining notes are on the crystal's structure and ground state.", "In our tests on oxides, the gap in r²SCAN with a U missed measured ones by 0.5 eV on average, and was about as often too wide as too narrow.", "r²SCAN+U can choose the wrong magnetic order, or give one to a crystal that really has none."], "caution": "Some of these results are doubtful; see the notes after them.", "structure": {"cell": {"a": 5.034, "b": 7.507, "c": 7.801, "alpha": 88.13, "beta": 89.48, "gamma": 86.64}, "sites": [["Li", "1a", 0, 0, 0], ["Li", "1a", 0.1823, 0.8163, 0.729], ["Li", "1a", 0.7035, 0.3043, 0.5025], ["Co", "1a", 0.0868, 0.9307, 0.3755], ["Co", "1a", 0.4622, 0.5068, 0.2315], ["Co", "1a", 0.5938, 0.4005, 0.8504], ["P", "1a", 0.0404, 0.6029, 0.061], ["P", "1a", 0.1357, 0.2132, 0.6709], ["P", "1a", 0.5536, 0.1063, 0.1684], ["P", "1a", 0.6225, 0.7143, 0.5559], ["O", "1a", 0.032, 0.7546, 0.9358], ["O", "1a", 0.0481, 0.1609, 0.4879], ["O", "1a", 0.1457, 0.0556, 0.7926], ["O", "1a", 0.1459, 0.6546, 0.2425], ["O", "1a", 0.2725, 0.4563, 0.027], ["O", "1a", 0.2838, 0.0194, 0.1748], ["O", "1a", 0.4076, 0.8587, 0.5095], ["O", "1a", 0.4093, 0.2967, 0.6612], ["O", "1a", 0.5398, 0.2632, 0.2914], ["O", "1a", 0.5506, 0.6392, 0.7365], ["O", "1a", 0.6281, 0.1743, 0.9863], ["O", "1a", 0.6358, 0.5594, 0.4293], ["O", "1a", 0.7726, 0.5148, 0.071], ["O", "1a", 0.7733, 0.9668, 0.2236], ["O", "1a", 0.8973, 0.7946, 0.5522], ["O", "1a", 0.9257, 0.3604, 0.7233]], "relaxed_in": "r²SCAN+U (U = 2.3 eV on Co)", "starting_structure": "a calculated one from the Alexandria database"}, "values": {"refractive_index_at_long_wavelengths": 1.89, "electronic_permittivity": 3.56, "refractive_index_at_589_nm": 2.04, "refractive_index_at_589_nm_by_polarisation": {"at 45° from a": 1.98, "at 23° from b": 2.05, "at 41° from c": 2.1}, "birefringence_at_long_wavelengths": 0.088, "birefringence_at_589_nm": 0.121, "abbe_number": null, "onset_of_direct_absorption_at_1_per_μm_eV": 2.51, "onset_above_band_gap_eV": 0.15, "onset_of_direct_absorption_at_10_per_μm_eV": 2.85, "direct_absorption_at_589_nm_per_μm": 0, "efficiency_of_an_ideal_solar_cell_0.5_μm_thick_by_direct_absorption_percent": 10.5}, "ground_state": {"method": "r²SCAN+U", "program": "dft", "energy_above_hull_meV_per_atom": 43, "magnetic_order": "ferrimagnetic", "kind_of_order_is_decided_in_this_method": false}, "notes_on_the_results": {"notes": ["Every transition is moved up by 1.39 eV, which makes the least direct gap 2.50 eV, as in HSE06. The band gap in HSE06 is 2.37 eV, and without a phonon or the flip of a spin nothing is absorbed between the two.", "The transition across r²SCAN+U's least direct gap, at the zone-boundary point k = (0, 0, 0.5), is weak: its Kane energy 2|p|²/m is 0.01 eV, as a mean over polarisations. No transition at that point up to 3.0 eV higher has a mean Kane energy of 1 eV.", "Some polarisation reaches 1 per μm at 2.50 eV, and at 2.69 eV all of them do, a spread of 0.20 eV. The first polarisation lies at 17° from c and the last at 45° from a, 68° apart. In between, the strongest absorption falls back to 0.41 per μm, at 2.64 eV.", "Up to 9 eV, the mean ε₂, smoothed by 0.1 eV, has peaks of 3.0 at 3.3 eV and 2.1 at 4.4 eV.", "The mean index rises by 0.2549 from 656 to 486 nm, for an Abbe number of 4.1, which doesn't count, since the crystal absorbs at or near those wavelengths.", "Sunlight (AM1.5G) offers 8.0 mA/cm² above the band gap of 2.37 eV, of which a film 500 nm thick on a mirror, with no reflection at its front, absorbs 5.6 by direct transitions. With only the radiative loss of a perfect absorber with that gap, a film's efficiency would be 10.5%. That is as uncertain as the absorption near the edge.", "The shift exceeds the gap that it corrects, so the strength of the absorption near the edge is uncertain. Where that absorption is strong, the index is uncertain too, even at long wavelengths. In a magnet one shift for all transitions is crude, and those within an ion's own shell, which colour many such crystals, are missing.", "The remaining notes are on the crystal's structure and ground state.", "Started from a learned potential's guess instead, DFT relaxes the crystal into another form, with space group P1 and 11.50 Å³ per atom, which is 4 meV per atom lower.", "Another structure of this formula, one from the Materials Project in space group P2_1, lies 7 meV per atom below the crystal."]}, "run_times": {"this_property": ["HSE06 single point with band energies (26 atoms, 32 k-points, bands at 4 k-points, spin-polarised): 6.8 min on 16 vCPUs (Intel Xeon).", "r²SCAN+U single point with independent-particle optics (26 atoms, 144 k-points, 36-point k-mesh for the optics, 173 bands, k·p interpolation between the k-points, spin-polarised): 3.1 min on 16 vCPUs (Intel Xeon).", "r²SCAN+U single point with independent-particle optics (26 atoms, 144 k-points, 1 k-point for the optics, 48 empty bands, spin-polarised): 8.4 min on 16 vCPUs (Intel Xeon).", "Together these used 4.9 vCPU-hours."]}}